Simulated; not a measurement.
{"formula": "C5H4CuO4", "space_group": "P4_12_12", "property": "orbital make-up of the electronic states", "method": {"name": "r²SCAN+rVV10, with Löwdin's projections of the states", "program": "our DFT code", "known_error": "In our tests on 61 crystals, our DFT code and VASP agreed within 0.05 eV on a centre and 1 point on a share nine times in ten, but another choice of orbitals often changes a share by 10 to 60% of itself, and typically moves a centre by 0.1 eV, or by 0.3 for an early metal's d and 0.7 for a metal's p."}, "notes": ["Our DFT code projects the states on free atoms' orbitals, made orthogonal by Löwdin's method, and our own script averages over energy, so counts and shares are approximate.", "A shell's centre is the mean energy of the middle 80% of its filled states, over all its element's atoms, and its marks are the means around their 10% and 90% points. Its count includes its share of the bonds, so a formally empty shell has one too.", "Energies are from the valence-band top, and states are counted down to −12 eV. A shell may have gaps between its marks, so its centre is a mean and needn't be a level. Weight in a distant band can pull a mark far out, and the centre too.", "The shares of the highest filled and the lowest empty state are means over any states that are degenerate with them. Those within 0.3 eV can differ, since a flatter band nearby can outweigh that state.", "The rest of the states lies in shells that aren't named, such as most elements' outer s, or in no orbital, as between the atoms. Most metals' empty p shells aren't projected on, so their neighbours' counts and shares take in part of that weight.", "The remaining notes are on the crystal's structure and ground state.", "r²SCAN binds monovalent Cu in oxides too weakly against divalent Cu and the metal, by about 0.1 eV for each Cu atom in our test against measurement. So it makes Cu₂O unstable against CuO and Cu, though the real one is stable.", "Without a U, the gap in r²SCAN+rVV10 of a compound with moments on an open d shell can be several times too narrow.", "r²SCAN+rVV10 can choose the wrong magnetic order, or give one to a crystal that really has none."], "caution": "Some of these results are doubtful; see the notes after them.", "structure": {"cell": {"a": 6.601, "c": 11.886}, "sites": [["Cu", "4a", 0.2294, 0.2294, 0], ["H", "8b", 0.039, 0.6273, 0.7532], ["H", "8b", 0.1534, 0.7387, 0.6262], ["C", "4a", 0.8749, 0.8749, 0], ["C", "8b", 0.0365, 0.8713, 0.0866], ["C", "8b", 0.1654, 0.7052, 0.7151], ["O", "8b", 0.0244, 0.8023, 0.4235], ["O", "8b", 0.0148, 0.7529, 0.1688]], "relaxed_in": "r²SCAN+rVV10", "starting_structure": "a measured one from the Crystallography Open Database"}, "values": {"filled_shells": {"Cu 3d": {"electrons_per_atom": 9.2, "centre_eV": -2.07, "lower_mark_eV": -4.5, "upper_mark_eV": -0.9}, "H 1s": {"electrons_per_atom": 0.7, "centre_eV": -6.2, "lower_mark_eV": -10.3, "upper_mark_eV": -3.0}, "C 2p": {"electrons_per_atom": 2.4, "centre_eV": -5.22, "lower_mark_eV": -9.6, "upper_mark_eV": -2.0}, "O 2p": {"electrons_per_atom": 4.7, "centre_eV": -4.13, "lower_mark_eV": -8.1, "upper_mark_eV": -1.3}}, "shares_within_0.3_eV_of_the_valence_band_top_percent": {"O 2p": 58, "Cu 3d": 35, "C 2p": 3, "the rest": 4}, "shares_within_0.3_eV_of_the_conduction_band_bottom_percent": {"Cu 3d": 62, "O 2p": 31, "C 2p": 3, "the rest": 5}, "shares_of_the_highest_filled_state_percent": {"O 2p": 61, "Cu 3d": 34, "C 2p": 2, "the rest": 4}, "shares_of_the_lowest_empty_state_percent": {"Cu 3d": 63, "O 2p": 27, "C 2p": 4, "the rest": 6}}, "ground_state": {"method": "r²SCAN+rVV10", "program": "our DFT code", "energy_above_hull_meV_per_atom": 207, "magnetic_order": "antiferromagnetic"}, "notes_on_the_results": {"notes": ["What a shell has below the lowest energy that is counted, as in the 2s bands of N, O and F, is left out, so its count can be short. That limit may run through a band here, so the marks and centres of H 1s may depend on it.", "The remaining notes are on the crystal's structure and ground state.", "Its volume ends 6% smaller than in the measured structure from which it began."]}, "run_times": {"this_property": ["Our DFT code, r²SCAN+rVV10 single point with density of states (56 atoms, 48 k-points, 405-point k-mesh for the density of states, spin-polarised): 6.8 min on 16 vCPUs (AMD EPYC)."]}}